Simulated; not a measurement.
{"step": "Zr(N(CH3)2)* → Zr(CH3NCH2)* + H*", "face": "D0₂₃-ZrAl₃(110)", "about": "Part of a network of reactions for the thermal atomic layer deposition of ZrAl3 on itself. The slab was cut from the crystal at rev-vdW-DF2's lattice (a = 4.007, c = 17.296 Å), and is 8.6 Å thick, with its lowest 57% of atoms held and Al outermost. In rev-vdW-DF2 it had the lowest surface energy of 26 endings of 5 low-index faces that aren't polar, each in its smallest cell, at chemical potentials midway between those of the film's equilibria with its two neighbouring solids. In rev-vdW-DF2's tests of this slab with Cl, CO and an adatom, a finer k-mesh than the energies' moved an energy of adsorption by up to 0.03 eV (1.9%), a wider cell (where the site was the same) by 0.01 eV (0.7%), and more held layers by 0.05 eV (3.6%), where the percentages are of those energies' mean size. The film is taken to be this form of the crystal, though it may grow in another, or be amorphous.", "method": "Plane-wave PAW DFT in our DFT code. rev-vdW-DF2 made the structures and vibrations, from starts that learned potentials proposed, and r²SCAN+rVV10, optB88-vdW and RPBE are single points on those structures. optB88-vdW is close kin to rev-vdW-DF2, so their agreement shows little, and RPBE has no dispersion, so it binds large fragments too weakly. A star marks what is adsorbed. Each fragment is alone in its cell on a clean face, where a film that grows is crowded and rough. Energies are electronic, with no zero-point energy unless they say so. The slab is Al66Zr18, with its lowest 48 atoms held, in a cell of 1.47 nm² by 27.5 Å, with a dipole correction. Its k-mesh is 2×2 shifted for structures and 3×3 shifted for energies, which are extrapolated from a Gaussian smearing of 0.2 eV. Each energy had a search for lower electronic states. rev-vdW-DF2's also tested for a magnet, and the other methods have spin only where it found one. Wavenumbers are with the slab held still, so by the reduced mass the stretch of a bond to one of its atoms is too low, by up to about half where that atom is much the lighter. Reactants and products are each at their lowest found, and apart, from runs that aren't among those timed here. Atoms count as bonded within 1.22 times the sum of their covalent radii plus 0.1 Å, and hollows of different stacking aren't told apart.", "search": "The learned potential PET-MAD began 18 scans and 40 guesses with the bonds half made, and refined the lowest, which it also tried at 24 other places. Another learned potential climbed from 32 copies of the lowest tops. DFT tried 4 of the lowest paths, and a lower one may exist. Moves between sites and conformers are taken to be faster than the step. One calculator jumped between all these structures, which is the likely cause of any warning on its trajectory's energy.", "known_errors": ["Against 15 barriers of small molecules on Ru, Rh, Ir and NiAl, derived from measurements (three are those of functionals that match molecular beams, one of them RPBE), the mean absolute error was 0.41 eV (46% of the mean size) in rev-vdW-DF2, 0.50 (55%) in r²SCAN+rVV10, 0.35 (39%) in optB88-vdW and 0.16 (18%) in RPBE. On average rev-vdW-DF2 put the 7 from the gas 0.56 eV (77%) too low, the 5 splittings on the surface 0.29 eV (31%) too low and the 3 recombinations 0.28 eV (22%) too high. In rev-vdW-DF2, 29 differences between them of over 0.2 eV (0.87 on average) were 58% off, and 86% had the right sign. So rev-vdW-DF2 missed our pass mark (0.2 eV and 25%, with differences under 50% off and 85% right in sign). RPBE met it. Trends between faces are barely tested. No measured case had a halogen, a precursor or a large ligand, or was on Mo or a silicide.", "In all 26 whole reactions that were checked against tabulated enthalpies (of metal halides, carbonyls and RuO₄), all four methods put the way from the gaseous precursor to the film too far uphill, by a mean 1.6 to 1.9 eV a molecule (47% to 57% of the mean size). Their spread doesn't show this error, and how it's shared among the steps is unknown.", "A random 162 steps were searched again on PET-MAD alone, about three times as hard and from another seed. In rev-vdW-DF2 its top was over 0.1 eV lower (about 14% of a typical barrier) in 24, and that much higher in 11. Only 10 of the lower ones were converged saddles that lead to the products, and those were at most 0.5 eV lower.", "As a test of the program alone, VASP made r²SCAN+rVV10 single points on the same structures for 1099 steps of smaller fragments without spin. Its barriers differed from our DFT code's by a mean 0.004 eV (0.6% of their mean size), and by at most 0.03."], "outcome": "The top is a saddle that was converged on DFT's forces, with a negative curvature along its mode. DFT relaxations from its two sides gave the structures before and after it. Those could stop at 0.05 eV/Å, so either may be a shelf and no true minimum.", "top_above_the_reactants_eV": {"rev-vdW-DF2": 0.75, "r²SCAN+rVV10": 0.76, "optB88-vdW": 0.84, "RPBE": 1.19, "range": "0.44 eV, 50% of their mean size (0.09 eV without RPBE)"}, "reaction_energy_eV": {"rev-vdW-DF2": 0.22, "r²SCAN+rVV10": 0.21, "optB88-vdW": 0.26, "RPBE": 0.63, "range": "0.42 eV, 127% of their mean size (0.05 eV without RPBE)", "signs": "agree"}, "rates": {"about": "By transition-state theory, at kT/h over the highest in free energy of the top and the two sides, with no tunnelling, diffusion or count of equivalent paths. Where two fragments meet, a constant is per site, and is to be multiplied by both coverages. The adsorbate's atoms vibrate harmonically on a rigid slab, with imaginary modes and those under 50 cm⁻¹ raised to that, which understates the entropy of what is loosely bound.", "°C": [200, 300, 400], "forward": {"rev-vdW-DF2_zero_point_change_to_the_top_eV": -0.15, "rev-vdW-DF2_prefactor_over_the_top_at_300_°C_per_s": "3.1e+11", "log10_rate_constant_per_s": {"rev-vdW-DF2": [5.0, 6.2, 7.0], "r²SCAN+rVV10": [4.9, 6.1, 6.9], "optB88-vdW": [4.1, 5.4, 6.4], "RPBE": [0.3, 2.3, 3.7], "range": [4.7, 3.9, 3.3], "range_without_RPBE": [0.9, 0.8, 0.6]}}, "backward": {"rev-vdW-DF2_zero_point_change_to_the_top_eV": 0.01, "rev-vdW-DF2_prefactor_over_the_top_at_300_°C_per_s": "7.8e+12", "log10_rate_constant_per_s": {"rev-vdW-DF2": [7.1, 8.1, 8.8], "r²SCAN+rVV10": [6.9, 8.0, 8.7], "optB88-vdW": [6.7, 7.8, 8.6], "RPBE": [6.8, 7.9, 8.7], "range": [0.4, 0.3, 0.2], "range_without_RPBE": [0.4, 0.3, 0.2]}}}, "in_rev-vdW-DF2": {"apart": {"Zr(N(CH3)2)*": "Zr to 5 Al", "Zr(CH3NCH2)*": "Zr to 5 Al and 1 Zr; C to 1 Al; N to 1 Al", "H*": "H to 2 Al"}, "along_the_path": {"before": {"eV_against_the_top_on_the_structures_mesh": -0.58, "parting_C2–H4_Å": 1.14, "bonded": "Zr to 5 Al and 1 Zr; N to 1 Al"}, "top": {"eV_against_the_top_on_the_structures_mesh": 0.0, "parting_C2–H4_Å": 1.65, "bonded": "Zr to 5 Al and 1 Zr; N to 1 Al"}, "after": {"eV_against_the_top_on_the_structures_mesh": -0.44, "parting_C2–H4_Å": 2.71, "bonded": "Zr to 5 Al and 1 Zr; H to 1 Al; N to 1 Al"}}, "at_the_top": {"bonds_to_the_slab_Å": {"Zr1–Al(s)": [2.7, 2.83, 2.88, 2.95, 2.98], "Zr1–Zr(s)": [3.81], "N6–Al(s)": [1.97]}, "own_bonds_Å": {"Zr1–C2": 2.4, "Zr1–H4": 1.92, "Zr1–N6": 2.28, "C2–N6": 1.42, "Zr1–C7": 2.85, "N6–C7": 1.46}, "bader_charge_e": -0.17, "bader_charges_e": {"Zr1": 1.06, "C2": 0.16, "N6": -1.36, "C7": 0.3}, "work_function_eV": {"clean": 4.21, "with_it": 3.58}, "d_band_centre_of_the_bonded_atoms_when_clean_eV": 1.24, "largest_move_of_a_slab_atom_Å": 0.39, "wavenumbers_cm-1": "931i 83 90 118 142 157 218 229 304 357 448 486 520 813 919 1046 1050 1084 1177 1213 1376 1387 1415 1453 1570 2654 2916 2956 3019 3042", "structure_Å": "Zr1 0.00 0.00 1.20; C2 1.84 1.00 2.37; H3 2.41 1.84 1.96; H4 0.51 1.76 1.76; H5 1.75 1.02 3.47; N6 2.18 -0.26 1.82; C7 1.96 -1.36 2.76; H8 0.89 -1.42 3.11; H9 2.23 -2.31 2.29; H10 2.55 -1.20 3.68; Zr(s) -1.99 -1.87 -1.45; Al(s) 0.07 0.07 -1.50; Al(s) -2.57 0.59 0.04; Al(s) -0.51 2.57 0.14; Al(s) 0.62 -2.47 -0.29; Al(s) 2.64 -0.48 -0.09"}}, "run_times": ["a search for a fragment's poses with the learned potential PET-MAD (94 atoms): 922 s on 16 vCPUs (Intel Xeon).", "a search for a step's saddles with the learned potential PET-MAD (94 atoms): 1,081 s on 16 vCPUs (AMD EPYC).", "rev-vdW-DF2 search for a saddle and its ends in our DFT code, with the learned potential PET-MAD choosing the steps, 2 runs (94 atoms): 947 to 1,018 s each on 16 vCPUs (AMD EPYC, Intel Xeon).", "rev-vdW-DF2 relaxation of a slab in our DFT code (84 atoms): 34 s on 16 vCPUs (Intel Xeon).", "rev-vdW-DF2 single point on a slab in our DFT code, with a search for lower electronic states, 3 runs (84 to 94 atoms): 20 to 719 s each on 16 vCPUs (AMD EPYC, Intel Xeon).", "r²SCAN+rVV10 single point on a slab in our DFT code, with a search for lower electronic states, 2 runs (84 to 94 atoms): 112 to 405 s each on 16 vCPUs (AMD EPYC, Intel Xeon).", "optB88-vdW single point on a slab in our DFT code, with a search for lower electronic states, 2 runs (84 to 94 atoms): 50 to 71 s each on 16 vCPUs (AMD EPYC).", "RPBE single point on a slab in our DFT code, with a search for lower electronic states, 2 runs (84 to 94 atoms): 30 to 40 s each on 16 vCPUs (AMD EPYC).", "searches for saddles and their ends with a learned potential, and not DFT (94 atoms): 29 s on one shared H100.", "rev-vdW-DF2 force constants of an adsorbate by finite differences in our DFT code, 2 runs (94 atoms): 367 to 394 s each on 16 vCPUs (AMD EPYC)."]}